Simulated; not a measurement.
{"formula": "SrCu4Ga6", "space_group": "P-6m2", "property": "plasma frequency and Fermi velocity", "method": {"name": "r²SCAN", "program": "The DFT code and BoltzTraP2 26.3.1", "known_error": "In our tests on 28 metals, its plasma frequencies missed the measured ones by 13% in the median and were mostly too high, most of all in the magnets Fe and FeSn, at 1.7 and 2.6 times the measured."}, "notes": ["BoltzTraP2 interpolated the bands from 126 irreducible k-points. The sums over the Fermi surface are at 300 K, without spin–orbit coupling. The plasma frequency is Drude's, unscreened. All electrons are taken to have one mean free path λ, which isn't calculated. Correlations that make electrons heavier are left out."], "structure": {"cell": {"a": 7.098, "c": 4.08}, "sites": [["Sr", "1a", 0, 0, 0], ["Cu", "1c", "1/3", "2/3", 0], ["Cu", "3k", 0.7878, 0.2122, 0.5], ["Ga", "3j", 0.5362, 0.4638, 0], ["Ga", "3k", 0.2018, 0.7982, 0.5]], "relaxed_in": "r²SCAN", "starting_structure": "a calculated one from the Alexandria database"}, "values": {"plasma_frequency_eV": 4.99, "rms_fermi_velocity_1e5_m_per_s": 7.61, "resistivity_times_mean_free_path_1e-16_ohm_m2": 16.6, "lowest_plasma_frequency_eV": 4.48, "highest_plasma_frequency_eV": 5.89, "resistivity_times_mean_free_path_along_best_axis_1e-16_ohm_m2": 12.9, "resistivity_times_mean_free_path_along_worst_axis_1e-16_ohm_m2": 19.5}, "ground_state": {"method": "r²SCAN", "program": "dft", "energy_above_hull_meV_per_atom": 58, "magnetic_order": "none"}, "notes_on_the_results": {"notes": ["The plasma frequency is 4.48 eV in the ab plane and 5.89 along c, with a root mean square of 4.99. On their own k-mesh, these sums have 0.27 states per eV and atom at the Fermi level.", "The resistivity times λ is 19.5 × 10⁻¹⁶ Ω m² in the ab plane and 12.9 along c, with a harmonic mean of 16.6."]}, "run_times": {"this_property": ["r²SCAN single point with band energies (11 atoms, 360 k-points, bands at 56 k-points): 39 s on 4 vCPUs (AMD EPYC).", "r²SCAN single point with band energies, 2 runs (11 atoms, 360 k-points): 16 s (bands at 126 k-points) and 36 s (bands at 320 k-points) on 16 vCPUs (AMD EPYC).", "BoltzTraP2, band interpolation and Boltzmann transport, 2 runs (11 atoms, 6 bands): 11 s (56 irreducible k-points) and 13 s (126 irreducible k-points) on 4 vCPUs (AMD EPYC).", "Together these used 18 vCPU-minutes."]}}